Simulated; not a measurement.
{"formula": "La2CuZnAl6", "space_group": "P4mm", "property": "optical response and colour of a metal", "method": {"name": "r²SCAN", "program": "dft", "known_error": "In our tests on 21 metals, its reflectance near 633 nm missed the measured one by 4 percentage points in the median, but by 19 to 28 in copper, TiN and AuAl₂, and in an earlier test by 38 in VN."}, "notes": ["The spectrum is that of independent particles, without local fields or spin–orbit coupling. The free electrons' damping isn't calculated, but taken as 0.1 eV. The transitions between bands are smeared by 0.1 eV, and their lifetimes, which would smooth peaks and dips, are left out.", "A reflectance is a flat surface's at normal incidence, and the colour is that of its mirror reflection in daylight. They and ε are means over polarisations. The film is free-standing and has that mean ε, and the sunlight is AM1.5G. The sphere is far smaller than the wavelength, and a value for a range is a mean over photon energy. The dip is the lowest clear local minimum from 390 to 750 nm, and its place is only rough.", "r²SCAN misplaces the f levels of La, so the transitions from or to them are unreliable.", "The lowest plasmon is taken as the first energy at which ε₁ rises through zero with an ε₂ under 2, or under 5 if that zero is sharp. The strongest peak of energy loss can lie far higher. Over 8 eV ε₁ often grazes zero, so the plasmon can be many eV wide, and another zero could have counted. Its energy hasn't been tested against measurement."], "values": {"unscreened_plasma_energy_of_free_electrons_eV": 3.34, "least_unscreened_plasma_energy_over_polarisations_eV": 2.31, "polarisation_of_plasmon_and_onset": "across c", "lowest_plasmon_eV": 13.53, "interband_onset_eV": null, "reflectance_percent": {"450 nm": 57, "550 nm": 59, "633 nm": 60, "650 nm": 60}, "permittivity_at_633_nm": {"ε1": -0.7, "ε2": 30}, "dip_in_reflectance": {"wavelength_nm": 460, "reflectance_percent": 57}, "interband_ε2": {"0.5 eV": 73, "0.75 eV": 53, "1 eV": 43, "1.25 eV": 35, "1.5 eV": 27, "2 eV": 29, "3 eV": 19, "5 eV": 8.3}, "plasmonic_quality_−ε1/ε2_at_633_nm": 0.02, "colour_CIELAB": {"L*": 81, "a*": 0, "b*": 2, "C*": 2}, "sunlight_absorbed_by_an_opaque_piece_percent": 39, "daylight_through_a_10_nm_film_percent": 17, "width_of_hyperbolic_range_eV": 0.0, "absorption_of_a_small_sphere_in_water_um2_per_um3": {"400 to 700 nm": 12, "700 to 1350 nm": 4.4}, "mean_interband_ε2_from_800_to_2500_nm": 45}, "structure": {"cell": {"a": 4.296, "c": 10.793}, "sites": [["La", "1a", 0, 0, 0], ["La", "1b", 0.5, 0.5, 0.4976], ["Cu", "1a", 0, 0, 0.3681], ["Zn", "1b", 0.5, 0.5, 0.8746], ["Al", "1a", 0, 0, 0.5924], ["Al", "1b", 0.5, 0.5, 0.1045], ["Al", "2c", 0.5, 0, 0.2536], ["Al", "2c", 0.5, 0, 0.7442]], "relaxed_in": "r²SCAN", "starting_structure": "a guess, made by putting other elements into another crystal's structure, and relaxing or resizing it with learned potentials"}, "ground_state": {"method": "r²SCAN", "program": "dft", "energy_above_hull_meV_per_atom": 0, "magnetic_order": "none"}, "notes_on_the_results": {"notes": ["The free electrons' plasma energy is 3.34 eV (3.7 across c and 2.3 along c). The plasmon is given for light polarised across c, where the crystal conducts best. That polarisation's ε₁ first rises through zero at 0.86 eV, but with an ε₂ of 42 that is too damped to count as a plasmon. The lowest zero that is sharp, or has little loss, is the plasmon at 13.53 eV.", "For light polarised across c, the ε₂ of the transitions between bands is already over 1 at 0.3 eV, the lowest energy that is looked at, so no onset is given. A clear window, in which it stays under 1 just above the plasmon, is looked for only where the plasmon lies under 5 eV.", "At 633 nm, depending on the polarisation, it reflects 62% across c and 56% along c, a contrast of 6 points.", "The absorption of a small sphere of it in water has no strong, clear peak between 0.5 and 5 eV, but rises to 59 μm² per μm³ by 5 eV. The sphere's plasmon needs ε₁ near −3.5 and a small ε₂.", "From 0.86 eV to 1.75 eV, ε₁ is negative for one polarisation and positive for another, and that is the widest of several such stretches. But to count as hyperbolic it has to be larger in size than ε₂ in both, and no such range is 0.05 eV wide. Within that stretch it comes nearest at 1.48 eV, where ε is 3.5 + 29i across c and −3.4 + 26i along c."]}, "run_times": {"this_property": ["r²SCAN single point with independent-particle optics (10 atoms, 294 k-points, 82 empty bands): 20 min on 4 vCPUs (AMD EPYC)."]}}